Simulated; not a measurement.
{"film": "fluorosilicate glass (SiOF) with 7% F", "guest": "W", "method": "Plane-wave PAW DFT in our DFT code, at Γ, in fixed periodic cells with one added atom of the guest. Many starts were proposed by a learned potential, and r²SCAN found every structure here, with a cutoff of 330 eV, coarse grids and a held total spin. Energies are single points at those structures, with a free spin and the program's search for lower electronic states, in r²SCAN, r²SCAN+rVV10 and PBEsol at 570 eV, and in HSE06 and DD-PBE0 at 510 eV. (The cutoffs are smooth, and the program's warnings quote their upper ends, 10% higher.) Another method may prefer another site, spin or path than r²SCAN's. DD-PBE0 is PBE0 with 1/ε∞ of exact exchange, here 0.48. A full shell with a wide gap was tested for a magnetic state only in r²SCAN. There is no spin–orbit coupling, and no thermal or zero-point term. A cell's highest filled and lowest empty Kohn–Sham levels are given where they lie at the guest, shifted for its images, which can put them outside the gap.", "cells": "The film is modelled by 5 periodic cells, with no surface, which were chosen from 12 for a low energy and a wide gap. Each was built from chosen groups, with no dangling bond, by Wooten, Winer and Weaire's bond switching on our own rough springs, at a chosen 2.1 g/cm³, so its chemistry is assumed, and a deposited film has more defects. The learned potential PET-MAD-S 1.6 then relaxed each, with or without a brief anneal, and kept whichever of 50 or more local disturbances lowered it, and r²SCAN+rVV10 relaxed it to zero stress. This record uses 3 of them.", "check_against_measurements": "We found no measured energy of solution or charge level to check these against. Ten ions' bonds in silica, two silicate glasses and As₂Se₃ were a mean of 3.7% from those in X-ray absorption, and mostly too long, which missed our mark of 3%. The measured ions have compensating charges nearby, which these lack, and six are in a glass of another composition.", "known_errors": "Cells scatter by a median 0.14 eV, and in 10 trials another seed's first search moved the stablest energy by a mean of 0.15 eV (each about 6% of a typical one), and at worst by 0.65 eV. In cells four times as large, 9 energies at charge +1 moved by a mean of 0.02 eV (about 1%), 16 at +2 by 0.10 eV (2%), and 10 at higher charges by 0.25 eV (5%), and at worst by 0.53 eV. About a tenth of charged sites have a potential that is centred away from the guest, and can be further off. VASP's r²SCAN, at the same structures, differed from 21 energies of solution by a mean of 0.04 eV (1.5%). A search twice as hard found a site over 0.1 eV lower for 16 of 81 charges, and ended that much higher for 3. Real films have rarer and deeper sites, and other defects, than a few small cells do, and their density may differ.", "film_alone": {"atoms_in_a_cell": {"Si": 36, "F": 8, "O": 68}, "density_g_per_cm3": 2.2, "r²SCAN_permittivity_at_Γ_as_a_median_of_three_cells": {"static": 3.58, "optical": 2.07}, "gap_at_Γ_eV": {"r²SCAN": 6.57, "r²SCAN+rVV10": 6.45, "PBEsol": 5.86, "HSE06": 7.68, "DD-PBE0": 10.86}}, "definitions": "An energy of solution is that of moving one atom from its own crystal (bcc W, relaxed in each semilocal method on a dense mesh), or from the vacuum, to the lowest site found in a cell. Any electrons go to or from the middle of that method's gap. A real contact sets another Fermi level, and each eV higher adds the charge × 1 eV, so a negative energy needn't mean that the metal dissolves. A charge is the whole cell's, and needn't be the guest's oxidation state. Its images are corrected by Kumagai and Oba's scheme. Charges from 0 to +3 were tried. A learned potential relaxed over 100 starts in a cell, in its voids and its bonds, and at each charge r²SCAN relaxed the lowest few and some others. The guest replaces no atom, so a slow reaction with the film could end lower. A charge has values only if r²SCAN leaves no loose electron, hole or spin in the film in at least half of the cells, though the film's own bonds may take up or give a pair of electrons. A level under 0 or over the gap lies in a band. Two of the film's atoms count as bonded up to 0.33 Å over their covalent radii's sum, unless both are Si, Ge, B or P and they share two or more N, O or C neighbours. A bond is listed as broken or made only if their distance also changes by over 0.5 Å, and a metal's contacts with metals, Si or Ge aren't listed.", "stablest_charge_at_mid-gap": {"r²SCAN": "0", "r²SCAN+rVV10": "0", "PBEsol": "0", "HSE06": "+1", "DD-PBE0": "+2"}, "its_mean_energy_of_solution_eV": {"from_its_crystal": {"r²SCAN": 6.05, "r²SCAN+rVV10": 6.06, "PBEsol": 6.39}, "from_the_free_atom": {"r²SCAN": -1.88, "r²SCAN+rVV10": -2.29, "PBEsol": -2.75, "HSE06": -1.76, "DD-PBE0": -1.87}}, "references'_moments_μB": {"the_free_atom": 6.0}, "mean_charge_levels_over_the_valence_edge_eV": {"r²SCAN": {"+3/+2": 0.42, "+2/+1": 2.23, "+1/0": 3.22}, "r²SCAN+rVV10": {"+3/+2": 0.46, "+2/+1": 2.24, "+1/0": 3.2}, "PBEsol": {"+3/+2": 0.52, "+2/+1": 1.66, "+1/0": 2.71}, "HSE06": {"+3/+2": 1.22, "+2/+1": 3.2, "+1/0": 4.2}, "DD-PBE0": {"+3/+2": 3.0, "+2/+1": 5.52, "+1/0": 6.33}}, "methods_agree_on": {"the_stablest_charge": false, "the_sign_from_its_crystal": true, "the_sign_from_the_free_atom": true}, "by_charge": {"0": {"mean_from_its_crystal_eV": {"r²SCAN": 6.05, "r²SCAN+rVV10": 6.06, "PBEsol": 6.39}, "mean_from_the_free_atom_eV": {"r²SCAN": -1.88, "r²SCAN+rVV10": -2.29, "PBEsol": -2.75, "HSE06": -1.4, "DD-PBE0": -0.89}, "r²SCAN_lowest_sites": {"cell 1": {"from_its_crystal_eV": 6.36, "film's_bonds_changed": {"broken": {"Si–F": 1}}, "neighbours_Å": "F 1.90, O 2.34, Si 2.49", "guest's_Bader_charge_e": 0.93, "cell's_moment_μB": 4.0, "guest's_Hirshfeld_moment_μB": 3.46, "highest_filled_level": {"over_the_film's_valence_edge_eV": 3.66, "share_on_the_guest": 0.76}, "lowest_empty_level": {"over_the_film's_valence_edge_eV": 5.73, "share_on_the_guest": 0.68}, "atoms_within_3.6_Å_of_the_guest_xyz": "F -1.11 1.47 0.46; O 1.21 -1.99 -0.20; Si 1.04 0.48 -2.21; O 2.14 -0.75 -2.41; Si 2.52 -1.77 -1.24; Si 0.86 -3.14 0.94; O -0.75 -3.21 1.10; O -3.18 0.63 -1.35; O 1.88 1.88 -2.37; O 0.10 0.39 -3.56"}, "cell 2": {"from_its_crystal_eV": 5.94, "film's_bonds_changed": {"broken": {"Si–F": 1, "Si–O": 2}, "made": {"Si–O": 1}}, "neighbours_Å": "F 1.85, O 1.85, Si 2.45, Si 2.48, F 2.53, O 2.60", "guest's_Bader_charge_e": 1.31, "cell's_moment_μB": 0, "highest_filled_level": {"over_the_film's_valence_edge_eV": 2.95, "share_on_the_guest": 0.71}, "lowest_empty_level": {"over_the_film's_valence_edge_eV": 4.62, "share_on_the_guest": 0.62}, "atoms_within_3.6_Å_of_the_guest_xyz": "F 1.62 -0.85 -0.25; O -1.38 1.24 -0.05; Si -0.04 0.35 -2.43; Si -0.68 -2.37 -0.31; F 0.76 -0.65 2.32; O 1.96 1.41 0.96; Si -1.85 2.21 -1.33; O -0.87 1.80 -2.55; F 0.65 -3.16 -0.72; O 1.48 0.51 -2.99; O -1.09 -3.19 1.07; Si 3.45 0.79 0.48; O -1.74 -2.79 -1.46"}, "cell 3": {"from_its_crystal_eV": 5.84, "film's_bonds_changed": {"broken": {"Si–F": 2}}, "neighbours_Å": "F 1.89, F 1.89, Si 2.49, Si 2.53, O 2.60", "guest's_Bader_charge_e": 1.3, "cell's_moment_μB": 2.0, "guest's_Hirshfeld_moment_μB": 1.59, "highest_filled_level": {"over_the_film's_valence_edge_eV": 3.13, "share_on_the_guest": 0.59}, "lowest_empty_level": {"over_the_film's_valence_edge_eV": 4.18, "share_on_the_guest": 0.68}, "atoms_within_3.6_Å_of_the_guest_xyz": "F -1.65 0.16 0.90; F 1.88 -0.01 -0.15; Si -0.08 -0.45 -2.45; Si -0.89 -2.22 -0.82; O 0.67 1.89 1.65; O 0.64 2.80 -0.79; O 1.48 -0.28 2.73; O -0.78 -1.95 -2.46; Si 1.24 3.10 0.70; Si 0.87 1.15 3.11; O -1.10 0.59 -3.20; F -2.09 2.86 0.16; O -2.41 -2.59 -0.37; O 1.30 -0.44 -3.32"}}}, "+1": {"mean_from_its_crystal_eV": {"r²SCAN": 6.11, "r²SCAN+rVV10": 6.09, "PBEsol": 6.62}, "mean_from_the_free_atom_eV": {"r²SCAN": -1.81, "r²SCAN+rVV10": -2.27, "PBEsol": -2.53, "HSE06": -1.76, "DD-PBE0": -1.78}, "r²SCAN_lowest_sites": {"cell 1": {"from_its_crystal_eV": 6.17, "charge_correction_in_that_eV": 0.48, "film's_bonds_changed": {"broken": {"Si–F": 1}}, "neighbours_Å": "F 1.85, O 2.24, O 2.27, F 2.44, Si 2.50", "guest's_Bader_charge_e": 1.43, "cell's_moment_μB": 3.0, "guest's_Hirshfeld_moment_μB": 2.56, "highest_filled_level": {"over_the_film's_valence_edge_eV": 1.75, "share_on_the_guest": 0.68}, "lowest_empty_level": {"over_the_film's_valence_edge_eV": 3.54, "share_on_the_guest": 0.67}, "atoms_within_3.6_Å_of_the_guest_xyz": "F -1.49 -0.75 0.79; O 2.20 -0.42 -0.05; O 1.08 1.00 -1.73; F -0.19 -1.68 -1.76; Si -0.72 2.40 0.15; Si 2.61 0.46 -1.42; O -0.70 2.85 -1.45; F -2.42 0.40 -2.24; Si 0.32 2.28 -2.53; O 0.43 3.31 0.87"}, "cell 2": {"from_its_crystal_eV": 6.12, "charge_correction_in_that_eV": 0.43, "film's_bonds_changed": {"broken": {"Si–F": 1}}, "neighbours_Å": "F 1.89, O 2.12, O 2.24, O 2.27, Si 2.47", "guest's_Bader_charge_e": 1.54, "cell's_moment_μB": 3.0, "guest's_Hirshfeld_moment_μB": 2.55, "highest_filled_level": {"over_the_film's_valence_edge_eV": 2.22, "share_on_the_guest": 0.71}, "lowest_empty_level": {"over_the_film's_valence_edge_eV": 4.36, "share_on_the_guest": 0.7}, "atoms_within_3.6_Å_of_the_guest_xyz": "F 0.34 1.62 -0.92; O 2.08 0.09 0.39; O -0.97 -1.96 0.46; O -2.08 -0.23 -0.87; Si 1.46 0.08 1.99; Si -2.52 -1.55 0.03; F 1.83 -2.05 -1.74; Si 3.50 0.37 -0.39; Si -2.72 0.58 -2.21; O -1.45 1.03 -3.07"}, "cell 3": {"from_its_crystal_eV": 6.05, "charge_correction_in_that_eV": 0.45, "film's_bonds_changed": {"broken": {"Si–O": 1}}, "neighbours_Å": "O 1.88, O 2.19, O 2.45, Si 2.47, O 2.88", "guest's_Bader_charge_e": 1.34, "cell's_moment_μB": 3.0, "guest's_Hirshfeld_moment_μB": 2.53, "highest_filled_level": {"over_the_film's_valence_edge_eV": 1.58, "share_on_the_guest": 0.66}, "lowest_empty_level": {"over_the_film's_valence_edge_eV": 3.58, "share_on_the_guest": 0.68}, "atoms_within_3.6_Å_of_the_guest_xyz": "O -0.65 -0.79 -1.58; O 0.08 2.11 0.56; O 0.58 0.51 2.32; Si 2.25 -0.17 -1.01; O -2.37 1.63 0.00; Si 0.90 2.11 2.03; Si -1.25 2.81 -0.22; O 2.07 0.62 -2.43; O -1.52 -0.88 2.75; F 3.34 0.60 -0.13; Si -0.77 -1.18 -3.15; Si -0.12 -0.50 3.46; O -0.87 2.98 -1.77; O 2.92 -1.62 -1.34"}}}, "+2": {"mean_from_its_crystal_eV": {"r²SCAN": 7.17, "r²SCAN+rVV10": 7.07, "PBEsol": 7.89}, "mean_from_the_free_atom_eV": {"r²SCAN": -0.76, "r²SCAN+rVV10": -1.28, "PBEsol": -1.25, "HSE06": -1.12, "DD-PBE0": -1.87}, "r²SCAN_lowest_sites": {"cell 1": {"from_its_crystal_eV": 7.07, "charge_correction_in_that_eV": 1.7, "film's_bonds_changed": "none", "neighbours_Å": "O 2.15, O 2.16, O 2.19, O 2.22", "guest's_Bader_charge_e": 1.47, "cell's_moment_μB": 4.0, "guest's_Hirshfeld_moment_μB": 3.46, "highest_filled_level": {"over_the_film's_valence_edge_eV": 0.15, "share_on_the_guest": 0.75}, "lowest_empty_level": {"over_the_film's_valence_edge_eV": 2.71, "share_on_the_guest": 0.67}, "atoms_within_3.6_Å_of_the_guest_xyz": "O 0.85 -1.28 1.50; O -1.51 -0.83 -1.29; O 1.52 1.05 1.18; O -0.71 1.49 -1.49; Si -1.59 0.42 -2.43; Si 1.76 -0.12 2.34; Si -0.42 3.05 -0.88; Si 2.34 2.22 0.25; O 1.57 0.50 -2.82; O 1.13 3.04 -0.42; O -1.40 3.07 0.36; O 3.11 1.37 -0.87; Si -2.50 -2.19 -1.16; Si 1.31 -2.94 1.52"}, "cell 2": {"from_its_crystal_eV": 7.18, "charge_correction_in_that_eV": 1.65, "film's_bonds_changed": "none", "neighbours_Å": "O 2.21, O 2.25, O 2.26, O 2.28", "guest's_Bader_charge_e": 1.51, "cell's_moment_μB": 4.0, "guest's_Hirshfeld_moment_μB": 3.55, "highest_filled_level": {"over_the_film's_valence_edge_eV": 0.21, "share_on_the_guest": 0.77}, "lowest_empty_level": {"over_the_film's_valence_edge_eV": 2.9, "share_on_the_guest": 0.7}, "atoms_within_3.6_Å_of_the_guest_xyz": "O -1.42 0.76 -1.51; O 2.13 0.24 -0.68; O 1.54 -0.34 1.62; O -2.18 -0.58 0.36; F 1.43 -2.63 -0.32; Si -2.89 0.26 -0.89; Si 2.95 -0.09 0.75; O -1.24 -2.54 1.61; F -0.23 -0.58 3.39; Si 2.67 -0.07 -2.28; Si -2.68 -1.94 1.24; O 0.20 2.52 -2.46; Si -1.12 1.72 -2.87; Si 1.32 -0.39 3.31"}, "cell 3": {"from_its_crystal_eV": 7.25, "charge_correction_in_that_eV": 1.69, "film's_bonds_changed": "none", "neighbours_Å": "O 2.13, O 2.16, O 2.18, O 2.20", "guest's_Bader_charge_e": 1.48, "cell's_moment_μB": 4.0, "guest's_Hirshfeld_moment_μB": 3.43, "highest_filled_level": {"over_the_film's_valence_edge_eV": 0.37, "share_on_the_guest": 0.76}, "lowest_empty_level": {"over_the_film's_valence_edge_eV": 2.85, "share_on_the_guest": 0.65}, "atoms_within_3.6_Å_of_the_guest_xyz": "O -1.15 1.05 1.45; O 0.31 2.14 -0.08; O 1.54 -1.15 -1.03; O -0.34 -2.16 0.19; Si 1.20 -2.59 -0.24; Si -0.83 2.64 1.05; O 2.55 1.22 -1.00; O -1.80 -1.41 2.14; F 0.04 -0.18 -3.15; Si 3.02 -0.31 -1.08; Si -2.26 0.13 2.33; Si 1.78 2.61 -0.75; Si -1.67 -2.66 1.11; O 2.14 -2.66 1.05"}}}, "+3": {"mean_from_its_crystal_eV": {"r²SCAN": 10.03, "r²SCAN+rVV10": 9.83, "PBEsol": 10.3}, "mean_from_the_free_atom_eV": {"r²SCAN": 2.1, "r²SCAN+rVV10": 1.48, "PBEsol": 1.15, "HSE06": 1.5, "DD-PBE0": 0.56}, "r²SCAN_lowest_sites": {"cell 1": {"from_its_crystal_eV": 10.02, "charge_correction_in_that_eV": 3.93, "film's_bonds_changed": "none", "neighbours_Å": "O 2.10, O 2.13, O 2.17, O 2.18, O 2.20, O 2.21", "guest's_Bader_charge_e": 2.02, "cell's_moment_μB": 3.0, "guest's_Hirshfeld_moment_μB": 2.44, "highest_filled_level": {"over_the_film's_valence_edge_eV": -1.39, "share_on_the_guest": 0.68}, "lowest_empty_level": {"over_the_film's_valence_edge_eV": 0.86, "share_on_the_guest": 0.7}, "atoms_within_3.6_Å_of_the_guest_xyz": "O -0.34 1.35 -1.57; O -0.21 1.45 1.55; O -0.36 -1.34 1.66; O 0.48 -0.94 -1.91; O 1.97 0.77 0.60; O -1.43 -1.61 -0.51; Si 1.40 1.35 2.08; Si 0.46 0.51 -2.82; Si -0.46 -2.32 -1.70; Si -1.70 -2.17 1.05; O 1.36 0.11 3.09; Si 0.48 -1.25 3.14; Si -1.59 2.54 -1.73; Si -1.59 1.92 2.46; O -2.77 2.17 -0.71"}, "cell 2": {"from_its_crystal_eV": 10.05, "charge_correction_in_that_eV": 3.9, "film's_bonds_changed": "none", "neighbours_Å": "O 2.08, O 2.14, F 2.15, O 2.17, O 2.32, O 2.49", "guest's_Bader_charge_e": 2.07, "cell's_moment_μB": 3.0, "guest's_Hirshfeld_moment_μB": 2.52, "highest_filled_level": {"over_the_film's_valence_edge_eV": -1.75, "share_on_the_guest": 0.7}, "lowest_empty_level": {"over_the_film's_valence_edge_eV": 0.76, "share_on_the_guest": 0.72}, "atoms_within_3.6_Å_of_the_guest_xyz": "O -0.65 -1.31 1.48; O 2.09 -0.21 0.41; F -0.85 1.83 0.75; O 0.43 -2.06 -0.55; O 1.38 1.43 -1.20; O -2.39 -0.14 -0.67; Si 2.59 0.27 -1.15; F -0.95 -0.58 -2.64; Si -0.19 -2.82 0.81; O 2.14 -0.92 -2.11; Si -2.34 0.13 -2.33; O -1.31 0.79 2.95; Si -0.99 -0.79 3.11; Si -2.02 1.84 1.97; Si 1.43 -2.38 -1.93"}, "cell 3": {"from_its_crystal_eV": 10.02, "charge_correction_in_that_eV": 3.78, "film's_bonds_changed": "none", "neighbours_Å": "O 2.12, O 2.14, O 2.18, O 2.21, O 2.24, O 2.36, O 2.68", "guest's_Bader_charge_e": 2.03, "cell's_moment_μB": 3.0, "guest's_Hirshfeld_moment_μB": 2.43, "highest_filled_level": {"over_the_film's_valence_edge_eV": -0.92, "share_on_the_guest": 0.69}, "lowest_empty_level": {"over_the_film's_valence_edge_eV": 0.97, "share_on_the_guest": 0.68}, "atoms_within_3.6_Å_of_the_guest_xyz": "O -1.29 -0.46 -1.61; O 1.54 -1.47 0.24; O -0.66 -1.73 1.13; O 0.61 1.04 -1.84; O -1.64 1.44 0.48; O 2.09 0.90 0.62; O -0.51 0.72 2.53; Si -0.94 0.94 -2.51; Si 2.85 -0.46 0.01; Si 0.73 -2.68 1.15; Si -2.06 0.90 2.04; Si -2.36 -1.93 1.22; O 2.93 -0.24 -1.57; O -2.80 -0.50 1.81; Si 2.08 0.64 -2.62; O -1.86 2.11 -1.98; Si -2.38 -1.79 -1.82; Si -2.13 2.73 -0.50; O 1.02 3.28 0.80; O -2.83 -2.09 -0.31"}}}}, "doubts": ["Some of these results are doubtful; see the notes after them."], "notes_on_the_results": {"doubts": ["No lower charge than the stablest was tried.", "At charge 0, the cells' sites rank quite differently in PBEsol than in r²SCAN, so the mean there is probably too high, and its levels unsure."]}, "run_times": ["the guest's starting places, by geometry alone, 3 runs: 10 s each on 4 vCPUs (AMD EPYC).", "relaxations with a learned potential, and not DFT, 24 runs (113 atoms): 5 to 23 s each on one shared H100.", "relaxations at each charge, in r²SCAN at the searches' cutoff, in our DFT code, 3 runs (113 atoms): 248 to 255 s each on one H100.", "single points in r²SCAN, then r²SCAN+rVV10, then PBEsol, with the search for lower states, in our DFT code, 15 runs (112 to 113 atoms): 63 to 444 s each on 8 vCPUs (AMD EPYC, AMD EPYC 9755, Intel Xeon 6975P-C).", "single points in HSE06, then DD-PBE0, with the search for lower states, in our DFT code, 3 runs (112 atoms): 13 to 17 s each on one H200.", "relaxations at each charge, in r²SCAN at the searches' cutoff, in our DFT code, 3 runs (113 atoms): 1,273 to 3,539 s each on 4 vCPUs (AMD EPYC 9755).", "single points in HSE06, then DD-PBE0, with the search for lower states, in our DFT code, 12 runs (113 atoms): 27 to 54 s each on one H100.", "relaxations of the film with the guest taken out, in r²SCAN at the searches' cutoff, in our DFT code, 3 runs (112 atoms): 375 to 831 s each on 4 vCPUs (AMD EPYC 9755).", "single points in r²SCAN, with the search for lower states, in our DFT code (112 atoms): 111 s on 8 vCPUs (AMD EPYC 9755).", "the free atom in r²SCAN, in our DFT code (1 atoms): 44 s on 8 vCPUs (AMD EPYC).", "the free atom in r²SCAN+rVV10, in our DFT code (1 atoms): 45 s on 8 vCPUs (AMD EPYC).", "the free atom in PBEsol, in our DFT code (1 atoms): 18 s on 8 vCPUs (AMD EPYC).", "the free atom in HSE06, in our DFT code (1 atoms): 46 s on 8 vCPUs (AMD EPYC).", "the free atom in DD-PBE0, in our DFT code (1 atoms): 130 s on 8 vCPUs (Intel Xeon).", "the guest's own crystal, relaxed in r²SCAN, in our DFT code (1 atoms): 10 s on 8 vCPUs (AMD EPYC).", "the guest's own crystal, relaxed in r²SCAN+rVV10, in our DFT code (1 atoms): 9 s on 8 vCPUs (AMD EPYC).", "the guest's own crystal, relaxed in PBEsol, in our DFT code (1 atoms): 8 s on 8 vCPUs (AMD EPYC)."]}